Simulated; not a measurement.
{"formula": "SrHfPt", "space_group": "P4/nmm", "property": "relaxed structure and formation energy", "method": {"name": "r²SCAN", "program": "dft", "known_error": "On alloys and other crystals with few anions or none in our tests, it missed measured formation enthalpies by 0.05 eV per atom and volumes by 1.5% on average. Its competing phases and elements may have used any of our builds. Put on one zero, their energies agreed within 0.13 meV per atom in nine of ten, but about one magnetic run in fifty ended in another state."}, "notes": ["A learned potential took the relaxation's first steps, and DFT finished it. No distortion of lower symmetry was looked for, except any that an order of spins or orbitals brings, so the crystal may be unstable against one.", "The values with spin–orbit coupling rest on a further run, with no atom moved. All the others leave it out.", "The hull is built from a list of measured and predicted phases of these elements, in the same method. Most of those were relaxed by a learned potential and then loosely by DFT, which in a few left the potential's cell as it was.", "In our tests the cohesive energies of 22 transition metals missed by 0.4 eV per atom on average, and a compound carries its elements' errors in proportion.", "The states at the Fermi level are averaged over about 0.1 eV.", "The formation energy is relative to fcc Sr (ferromagnetic in r²SCAN, unlike the real metal; the moments lower that metal by about 8 meV per Sr atom), hcp Hf and fcc Pt.", "Our list of phases has no other structure of this formula, so none was compared."], "values": {"formation_energy_eV_per_atom": -0.795, "energy_above_hull_meV_per_atom": 24, "cohesive_energy_eV_per_atom": 5.41, "band_gap_eV": 0.0, "states_at_fermi_level_per_eV_per_atom": 0.76, "unenhanced_sommerfeld_coefficient_mJ_per_K2_per_mol_of_atoms": 1.8, "density_g_per_cm3": 9.4, "volume_Å3_per_atom": 27.15, "magnetic_order": "none", "formation_energy_with_spin_orbit_eV_per_atom": -0.796, "band_gap_with_spin_orbit_eV": 0.0, "states_at_fermi_level_with_spin_orbit_per_eV_per_atom": 0.84, "dimensions_of_bonding": 3, "is_polar": false, "nearest_neighbours_Å": {"Hf–Pt": 2.68, "Sr–Pt": 3.41}, "neighbours": {"Sr": "5 Pt (1 at 3.41 and 4 at 3.60 Å), 4 Hf at 3.58 Å and 4 Sr at 3.87 Å", "Hf": "4 Pt at 2.68 Å, 4 Hf at 3.32 Å and 4 Sr at 3.58 Å [distorted cuboctahedron]", "Pt": "4 Hf at 2.68 Å and 5 Sr (1 at 3.41 and 4 at 3.60 Å)"}, "lowest_mixture_of_other_formulas": [{"formula": "HfPt", "space_group": "Cmcm", "share_of_atoms": 0.444, "formation_energy_eV_per_atom": -1.221, "structure_is_from": "the Materials Project"}, {"formula": "Sr6Pt", "space_group": "Pnma", "share_of_atoms": 0.389, "formation_energy_eV_per_atom": -0.349, "structure_is_from": "Alexandria"}, {"formula": "Hf2Pt", "space_group": "Fd-3m", "share_of_atoms": 0.167, "formation_energy_eV_per_atom": -0.846, "structure_is_by_analogy": true}], "energy_above_that_mixture_meV_per_atom": 24}, "structure": {"origin_choice": 2, "cell": {"a": 4.691, "c": 7.403}, "sites": [["Sr", "2c", 0.25, 0.25, 0.365], ["Hf", "2a", 0.75, 0.25, 0], ["Pt", "2c", 0.25, 0.25, 0.825]], "relaxed_in": "r²SCAN", "before_relaxation": {"source": "a calculated one from the Alexandria database", "space_group": "P4/nmm", "origin_choice": 2, "cell": {"a": 4.707, "c": 7.419}, "sites": [["Sr", "2c", 0.25, 0.25, 0.3639], ["Hf", "2a", 0.75, 0.25, 0], ["Pt", "2c", 0.25, 0.25, 0.8243]]}}, "notes_on_the_results": {"notes": ["No lower state came from starting with parallel or opposed spins."]}, "run_times": {"relaxation_and_ground_state": ["The learned potential PET-MAD, first guess at the structure, which DFT may not use (6 atoms): 9 s on 4 vCPUs (Intel Xeon).", "r²SCAN single point, 11 runs: from 6 s (6 atoms, 192 k-points, light settings) to 41 s (12 atoms, 96 k-points, spin-polarised, light settings) on 4 vCPUs (AMD EPYC), summing to 3.1 min.", "r²SCAN single point (12 atoms, 128 k-points, spin-polarised, light settings): 12 s on 16 vCPUs (AMD EPYC).", "r²SCAN relaxation (6 atoms, 256 k-points, 5 steps): 19 s on 4 vCPUs (AMD EPYC).", "r²SCAN single point with band energies (6 atoms, 294 k-points, bands at 138 k-points): 13 s on 4 vCPUs (AMD EPYC).", "r²SCAN single point with density of states (6 atoms, 108 k-points, 864-point k-mesh for the density of states): 10 s on 4 vCPUs (AMD EPYC).", "r²SCAN+SOC single point with density of states (6 atoms, 108 k-points, 864-point k-mesh for the density of states): 22 s on 16 vCPUs (AMD EPYC).", "Together these used 25 vCPU-minutes."]}}